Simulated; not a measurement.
{"formula": "Tl3As2Br9", "space_group": "Cm", "property": "refractive index and optical absorption", "method": {"name": "r²SCAN+rVV10 by independent particles, moved to HSE06's gap, without excitons, local fields, phonons or spin–orbit coupling", "program": "dft", "known_error": "In our tests on 54 crystals with direct gaps over 1.2 eV, it missed the refractive index measured below the gap by 3% on average, while Abbe numbers were about a quarter too high, and absorption near the edge was often only half the measured."}, "notes": ["If p, d or f levels of Tl form a band edge, spin–orbit coupling mixes them, which can shrink the spread between polarisations.", "The onsets share the error of HSE06's gap. In our tests on 150 semiconductors to which it gave 1 to 4 eV, HSE06 missed the measured gap by 0.3 eV on average, and was up to about 1 eV too narrow in ionic ones.", "In our tests on five halides of Tl or Pb, HSE06's gap with the coupling was 0.4 to 1.0 eV narrower than the measured one.", "The remaining notes are on the crystal's structure and ground state.", "Without spin–orbit coupling, the gap in r²SCAN+rVV10 of a halide of Tl or Pb is typically about 10% too narrow."], "caution": "The crystal's structure or ground state is in some doubt; see the notes after the results.", "structure": {"cell": {"a": 12.826, "b": 7.352, "c": 9.228, "beta": 90.37}, "sites": [["Tl", "2a", 0, 0, 0], ["Tl", "2a", 0.3242, 0, 0.6803], ["Tl", "2a", 0.6759, 0, 0.2916], ["As", "2a", 0.3336, 0, 0.1863], ["As", "2a", 0.6571, 0, 0.7974], ["Br", "2a", 0.164, 0, 0.322], ["Br", "2a", 0.5091, 0, 0.0168], ["Br", "2a", 0.8075, 0, 0.6317], ["Br", "4b", 0.0636, 0.2492, 0.6711], ["Br", "4b", 0.2604, 0.2509, 0.9792], ["Br", "4b", 0.4115, 0.2484, 0.3318]], "relaxed_in": "r²SCAN+rVV10", "starting_structure": "a guess, made by putting other elements into another crystal's structure, and relaxing or resizing it with learned potentials"}, "values": {"refractive_index_at_long_wavelengths": 2.45, "electronic_permittivity": 6.0, "refractive_index_at_589_nm": 2.71, "refractive_index_at_589_nm_by_polarisation": {"along b": 2.69, "at 13° from a": 2.7, "at 13° from c": 2.73}, "birefringence_at_long_wavelengths": 0.015, "birefringence_at_589_nm": 0.038, "abbe_number": null, "onset_of_direct_absorption_at_1_per_μm_eV": 2.58, "onset_above_band_gap_eV": 0.08, "onset_of_direct_absorption_at_10_per_μm_eV": 2.91, "direct_absorption_at_589_nm_per_μm": 0, "efficiency_of_an_ideal_solar_cell_0.5_μm_thick_by_direct_absorption_percent": 10.3}, "ground_state": {"method": "r²SCAN+rVV10", "program": "dft", "energy_above_hull_meV_per_atom": 0, "magnetic_order": "none"}, "notes_on_the_results": {"notes": ["Every transition is moved up by 0.44 eV, which makes the least direct gap 2.54 eV, as in HSE06. The band gap in HSE06 is 2.50 eV, and without phonons nothing is absorbed between the two.", "The transition across r²SCAN+rVV10's least direct gap, at Γ, is allowed: its Kane energy 2|p|²/m is 1.99 eV, as a mean over polarisations.", "Some polarisation reaches 1 per μm at 2.54 eV, and at 2.84 eV all of them do, a spread of 0.31 eV. The first polarisation lies nearly perpendicular to the ab plane and the last along b, 90° apart.", "Up to 10 eV, the mean ε₂, smoothed by 0.1 eV, has peaks of 8.4 at 3.6 eV and 7.5 at 5.4 eV.", "The mean index rises by 0.3352 from 656 to 486 nm, for an Abbe number of 5.1, which doesn't count, since the crystal absorbs at or near those wavelengths.", "Sunlight (AM1.5G) offers 6.2 mA/cm² above the band gap of 2.50 eV, of which a film 500 nm thick on a mirror, with no reflection at its front, absorbs 5.1. With only the radiative loss of a perfect absorber with that gap, a film's efficiency would be 10.3%.", "The remaining notes are on the crystal's structure and ground state.", "The crystal's relaxation moved far from the starting structure.", "The crystal's strongest bonds, judged by their lengths, formed layers before its relaxation, and now form a three-dimensional network."]}, "run_times": {"this_property": ["HSE06 single point with band energies (14 atoms, 18 k-points, bands at 8 k-points): 32 s on 16 vCPUs (Intel Xeon).", "r²SCAN+rVV10 single point with independent-particle optics (14 atoms, 36 k-points, 142 bands, k·p interpolation between the k-points): 2.5 min on 4 vCPUs (Intel Xeon).", "r²SCAN+rVV10 single point with independent-particle optics (14 atoms, 36 k-points, 1 k-point for the optics, 27 empty bands): 2.0 min on 4 vCPUs (Intel Xeon).", "Together these used 26 vCPU-minutes."]}}